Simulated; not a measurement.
{"formula": "CsH2PO3", "space_group": "P2_1/c", "property": "band gap", "method": {"name": "HSE06, without phonons or spin–orbit coupling, but for the values that name the coupling", "program": "dft"}, "notes": ["HSE06's band edges were sought on its k-mesh, at points where the ground state's bands lie at or near their edges, and where its own levels pointed to a narrower gap. So a place that symmetry doesn't fix is usually taken from those bands, and is only rough.", "Coordinates of k are in the reciprocal axes of the conventional cell."], "structure": {"cell": {"a": 7.912, "b": 8.973, "c": 13.203, "beta": 104.82}, "sites": [["Cs", "4e", 0.0594, 0.0176, 0.2307], ["Cs", "4e", 0.401, 0.2468, 0.4878], ["H", "4e", 0.1918, 0.5938, 0.0219], ["H", "4e", 0.2305, 0.148, 0.6839], ["H", "4e", 0.2659, 0.6033, 0.5562], ["H", "4e", 0.3703, 0.6272, 0.2473], ["P", "4e", 0.0718, 0.7131, 0.0067], ["P", "4e", 0.4659, 0.0065, 0.7515], ["O", "4e", 0.0048, 0.7297, 0.1023], ["O", "4e", 0.0587, 0.1905, 0.5973], ["O", "4e", 0.1874, 0.6469, 0.491], ["O", "4e", 0.323, 0.1325, 0.7506], ["O", "4e", 0.4078, 0.5143, 0.6416], ["O", "4e", 0.4623, 0.5148, 0.8428]], "relaxed_in": "r²SCAN", "starting_structure": "a measured one from the Crystallography Open Database"}, "values": {"band_gap_eV": 7.9, "gap_type": "direct", "valence_top_at": "near k = (0.33, 0, −0.33)", "conduction_bottom_at": "near k = (0.33, 0, −0.33)", "least_direct_gap_eV": 7.9, "band_gap_with_spin_orbit_eV": 7.89}, "ground_state": {"method": "r²SCAN", "program": "dft", "energy_above_hull_meV_per_atom": 8, "band_gap_eV": 6.89, "magnetic_order": "none"}, "notes_on_the_results": {"notes": ["The gap with spin–orbit coupling is HSE06's, less the 0.01 eV that the coupling takes from the gap in r²SCAN on this structure."], "on_the_method": {"known_error": "In our tests on 19 crystals other than halides to which it gave over 6 eV, HSE06 missed the measured gap, mostly an edge of absorption, by 0.65 eV on average, and was usually too narrow."}}, "run_times": {"this_property": ["HSE06 single point with band energies (56 atoms, 12 k-points, bands at 8 k-points): 42 s on 32 vCPUs (AMD EPYC).", "r²SCAN+SOC single point with band energies (56 atoms, 12 k-points, with a search for the band edges over many further k-points): 45 s on 16 vCPUs (AMD EPYC).", "Together these used 34 vCPU-minutes.", "Of these, the runs added for a study of the band edges with spin–orbit coupling (methods run: r²SCAN+SOC) used 12 vCPU-minutes.", "A calculation may also rest on runs that weren't added for it."]}}